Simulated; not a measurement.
{"material": "amorphous Ti₃₈Si₃₄Ge₂₈ oxide", "family": "optical oxide films and glasses", "design": {"base": "Si", "second": "Ge", "second_percent": 28, "third": "Ti", "third_percent": 38, "fourth": null, "fourth_percent": 0}, "nominal_atomic_percent": {"Ge": 9.33, "O": 66.67, "Si": 11.33, "Ti": 12.67}, "method": "One cell of this glass, which learned potentials quenched from the melt and DFT then relaxed. One cell's values scatter about the glass's. Springs kept the hot anions from pairing. So fast a quench leaves more disorder than a real glass has, and the composition may really crystallise or unmix. VASP then calculated the cells in r²SCAN+rVV10 at one k-point, without spin. A cell counts as relaxed if no force is over 0.15 eV/Å. A learned potential proposes how the ions follow a strain or a field, and directions in which it slides are pinned. That can leave one cell's modulus a fifth too high. The moduli are Voigt's averages, an upper bound. Neighbours are counted within 1.32 times the cation's usual distance to its three nearest anions, and their means are over the cations. The mean bond length averages each kind of bond's median. The formation energy is from the elements' crystals and molecules, whose runs had their own cutoff and k-meshes, with no correction. The electrons' responses are plain r²SCAN's. The spectrum is of independent electrons on a finer mesh, with the empty bands raised by HSE06's shift. Tauc's line is fitted where α is 30,000 to 200,000 per cm, and no gap is given where it ends well below the cells' lowest transitions. The index is at 633 nm, from ε∞ in a finite field, with that spectrum's dispersion.", "check_against_measurements": {"summary": "Against measurements on dense films and bulk glasses of oxides and oxynitrides, this method's mean error, and its root-mean-square error in a change, were: density 1% low and 5% (45 cases); Young's modulus 18% low and 21% (29 cases); index 1% high and 3% (34 cases); dielectric constant κ 3% low and 37% (76 cases); Tauc gap 13% low and 23% (31 cases, and 1 with no value). Over amorphous materials of all sorts, they were 1% high and 2% for 50 bond lengths, and 1% high and 13% for 53 coordination numbers. No formation energy or thermal conductivity was compared.", "properties": {"density": {"bar": "met", "least_change_taken_as_resolved": "12%"}, "Young's modulus": {"bar": "missed, with an error in a change of 21% (23% among films), against a bar of 11% and 64% for predicting no change", "least_change_taken_as_resolved": "26%"}, "refractive index": {"bar": "missed, with an error in a change of 4.1% among films, against a bar of 3.5% and 19% for predicting no change", "least_change_taken_as_resolved": "7%"}, "dielectric constant κ": {"bar": "missed, with an error in a change of 37% (45% among films), against a bar of 15% and 90% for predicting no change", "least_change_taken_as_resolved": "57%"}, "Tauc gap": {"bar": "missed, with an error in a change of 23%, against a bar of 9% and 39% for predicting no change", "least_change_taken_as_resolved": "26%"}, "mean bond length": {"bar": "missed, with an error in a change of 2.7% among films, against a bar of 2% and 22% for predicting no change", "least_change_taken_as_resolved": "4%"}, "mean coordination number": {"bar": "missed, with an error in a change of 13% (15% among films), against a bar of 10% and 69% for predicting no change", "least_change_taken_as_resolved": "17%"}}}, "atoms_in_the_cell": {"Ge": 9, "O": 66, "Si": 11, "Ti": 13}, "density_g_per_cm3": 3.236, "youngs_modulus_gpa": 72.93, "mean_coordination": 4.424, "mean_bond_length_angstrom": 1.764, "formation_energy_ev_per_atom": -2.715, "static_dielectric_constant": 9.24, "refractive_index": 1.821, "tauc_gap_ev": 4.792, "bulk_modulus_gpa": 64.23, "shear_modulus_gpa": 27.82, "electronic_dielectric_constant": 3.205, "hse06_gap_between_levels_at_gamma_ev": 4.716, "failures": [], "structure_from_the_learned_potential": {"cubic_cell_side_angstrom": 11.066, "positions_angstrom": {"Ge": [[3.936, 10.048, 8.768], [7.045, 6.7, 6.895], [4.693, 2.763, 10.052], [1.18, 9.131, 7.795], [1.646, 10.576, 4.949], [0.36, 4.617, 3.865], [10.701, 5.49, 1.003], [7.907, 2.844, 4.528], [8.4, 3.72, 6.972]], "O": [[7.603, 3.902, 3.163], [0.888, 5.485, 5.272], [8.49, 8.14, 10.689], [9.74, 4.924, 3.967], [3.536, 2.237, 4.682], [0.899, 10.251, 0.555], [5.438, 6.185, 6.607], [2.934, 10.779, 10.009], [5.704, 0.778, 5.304], [4.914, 8.834, 9.545], [7.519, 6.363, 3.757], [3.161, 10.966, 1.517], [3.368, 10.66, 4.755], [5.742, 9.45, 4.045], [2.988, 3.061, 9.734], [8.829, 3.28, 8.571], [4.991, 0.881, 2.932], [6.903, 8.12, 1.956], [7.472, 7.554, 8.35], [3.142, 4.393, 7.515], [9.977, 1.097, 7.154], [9.745, 6.388, 9.123], [7.487, 0.483, 7.407], [0.45, 8.862, 9.409], [9.434, 10.609, 0.551], [10.762, 1.383, 10.055], [7.344, 10.664, 1.89], [0.988, 9.308, 5.958], [5.611, 2.503, 8.582], [9.979, 7.752, 5.044], [0.984, 4.813, 8.97], [3.016, 6.803, 6.098], [0.648, 7.412, 7.403], [9.25, 9.617, 6.716], [0.951, 10.287, 3.412], [8.24, 5.425, 6.736], [1.127, 3.045, 3.827], [2.96, 8.526, 0.4], [2.923, 9.223, 7.637], [9.79, 8.78, 2.224], [5.034, 5.989, 9.135], [9.054, 5.777, 1.614], [7.432, 5.742, 10.266], [7.363, 7.97, 5.682], [1.183, 2.51, 7.827], [0.78, 5.293, 2.3], [4.638, 7.008, 3.569], [5.534, 4.025, 10.897], [0.809, 10.924, 8.2], [8.354, 9.886, 4.336], [0.415, 6.672, 0.015], [4.802, 1.524, 0.239], [6.913, 2.97, 6.11], [10.177, 0.916, 2.468], [1.156, 0.957, 5.77], [4.758, 0.162, 7.824], [9.168, 10.489, 9.083], [3.163, 4.684, 3.752], [1.718, 7.574, 3.968], [8.389, 2.192, 0.319], [3.142, 2.51, 2.126], [9.315, 3.079, 5.585], [7.82, 1.406, 3.575], [2.72, 6.863, 9.074], [5.092, 6.562, 0.438], [10.493, 3.999, 0.102]], "Si": [[8.314, 6.956, 9.607], [2.744, 3.153, 3.581], [2.52, 10.065, 0.348], [8.471, 5.307, 3.062], [8.789, 8.766, 5.424], [4.03, 1.246, 1.626], [4.326, 0.85, 4.46], [2.065, 3.689, 8.524], [0.534, 1.164, 7.241], [8.974, 10.955, 7.564], [5.841, 5.545, 10.476]], "Ti": [[10.69, 10.594, 10.029], [3.981, 7.471, 10.349], [0.503, 6.574, 9.243], [8.601, 1.014, 1.657], [3.096, 6.448, 4.314], [9.637, 2.793, 10.189], [0.649, 7.318, 5.465], [10.831, 10.283, 2.082], [8.3, 8.977, 1.199], [5.961, 1.334, 7.187], [6.86, 10.75, 3.723], [6.262, 7.702, 3.591], [3.814, 6.068, 7.604]]}}, "structure_relaxed_by_dft": {"cubic_cell_side_angstrom": 11.067, "positions_angstrom": {"Ge": [[3.921, 10.046, 8.727], [6.849, 6.892, 6.999], [4.689, 2.754, 10.016], [1.114, 9.116, 7.766], [1.694, 10.515, 4.922], [0.211, 4.445, 3.774], [10.635, 5.477, 0.97], [7.915, 2.996, 4.56], [8.194, 3.766, 7.124]], "O": [[7.183, 4.064, 3.335], [0.371, 5.376, 5.225], [8.577, 8.182, 10.692], [9.586, 4.098, 3.403], [3.589, 2.225, 4.68], [0.914, 10.297, 0.513], [5.199, 6.676, 6.533], [2.963, 10.836, 9.975], [5.753, 0.748, 5.263], [4.907, 8.843, 9.537], [7.906, 6.427, 3.81], [3.128, 0.036, 1.502], [3.422, 10.642, 4.736], [5.918, 9.438, 4.047], [2.969, 3.028, 9.722], [8.698, 3.218, 8.673], [5.037, 0.885, 2.904], [6.99, 8.102, 1.964], [7.412, 7.743, 8.412], [3.173, 4.389, 7.541], [9.959, 1.126, 7.087], [9.676, 6.397, 9.056], [7.474, 0.385, 7.293], [0.364, 8.882, 9.388], [9.471, 10.628, 0.57], [10.807, 1.39, 10.045], [7.454, 10.681, 2.02], [1.079, 9.228, 5.922], [5.618, 2.427, 8.567], [10.099, 7.781, 5.062], [0.965, 4.796, 8.922], [2.73, 6.631, 6.124], [0.61, 7.375, 7.424], [9.373, 9.578, 6.824], [1.065, 10.155, 3.367], [7.805, 5.438, 7.032], [1.201, 3.01, 3.782], [2.972, 8.626, 0.422], [2.882, 9.112, 7.71], [9.829, 8.761, 2.234], [5.105, 5.949, 8.985], [8.951, 5.712, 1.521], [7.415, 5.822, 10.247], [7.464, 7.989, 5.717], [1.21, 2.492, 7.756], [0.657, 5.338, 2.328], [4.906, 6.946, 3.597], [5.541, 4.04, 10.817], [0.785, 10.919, 8.149], [8.497, 9.944, 4.45], [0.345, 6.678, 11.053], [4.857, 1.543, 0.222], [6.851, 2.909, 6.158], [10.298, 0.862, 2.528], [1.145, 0.901, 5.708], [4.701, 0.119, 7.702], [9.108, 10.627, 9.117], [3.183, 4.723, 3.877], [1.841, 7.368, 3.949], [8.452, 2.217, 0.449], [3.273, 2.635, 2.129], [9.218, 3.405, 5.724], [7.944, 1.518, 3.631], [2.71, 6.821, 9.15], [5.06, 6.558, 0.356], [10.533, 3.995, 0.038]], "Si": [[8.289, 7.037, 9.595], [2.813, 3.186, 3.604], [2.536, 10.175, 0.334], [8.375, 5.169, 2.953], [8.917, 8.762, 5.496], [4.089, 1.322, 1.62], [4.372, 0.836, 4.422], [2.059, 3.666, 8.501], [0.524, 1.158, 7.177], [8.986, 10.967, 7.558], [5.832, 5.558, 10.384]], "Ti": [[10.661, 10.604, 10.03], [3.938, 7.544, 10.389], [0.42, 6.54, 9.211], [8.69, 1.032, 1.771], [3.329, 6.47, 4.379], [9.63, 2.75, 10.222], [0.737, 7.153, 5.467], [10.902, 10.247, 2.078], [8.361, 9.014, 1.211], [5.963, 1.292, 7.151], [6.991, 10.795, 3.86], [6.51, 7.69, 3.65], [3.706, 6.119, 7.664]]}}, "run_times": ["melt and quench on the learned potential PET-MAD-S 1.6 (with VASP's single points, to correct its pressure), 6 runs (96 to 99 atoms): 3,830 to 7,556 s each on 4 vCPUs (AMD EPYC, Intel Xeon).", "r²SCAN+rVV10 relaxation in VASP, 6 runs (96 to 99 atoms): 534 to 2,745 s each on 16 vCPUs (AMD EPYC, Intel Xeon).", "r²SCAN response to a field in VASP, 4 runs (96 to 99 atoms): 1,153 to 2,829 s each on 16 vCPUs (AMD EPYC, Intel Xeon).", "r²SCAN+rVV10 force constants in VASP, 4 runs (96 to 99 atoms): 999 to 1,407 s each on 16 vCPUs (AMD EPYC).", "r²SCAN+rVV10 elastic constants in VASP, 6 runs (96 to 99 atoms): 1,995 to 2,561 s each on 16 vCPUs (AMD EPYC, Intel Xeon).", "HSE06 levels in VASP, 4 runs (96 to 99 atoms): 240 to 453 s each on 16 vCPUs (AMD EPYC, Intel Xeon).", "r²SCAN optical spectrum in VASP, 4 runs (96 to 99 atoms): 808 to 1,225 s each on 16 vCPUs (AMD EPYC).", "r²SCAN response to a field in VASP (again, by damped steps, as the Born charges had missed their sum rule), 2 runs (96 atoms): 2,911 to 3,856 s each on 16 vCPUs (AMD EPYC, Intel Xeon)."]}